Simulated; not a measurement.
{"formula": "BaSc2Bi2", "space_group": "I4/mmm", "property": "magnetic ground state among collinear orders", "method": {"name": "r²SCAN+rVV10", "program": "dft", "known_error": "On metals with no moment on V to Ni or in an f shell in our tests, it told rightly whether a magnet has a net moment or is an antiferromagnet in 4 of 7, gave moments to 7 of 18 that have no magnetic order, and made weak magnets' moments several times too large. Its competing phases and elements may have used any of our builds. Put on one zero, their energies agreed within 0.13 meV per atom in nine of ten, but about one magnetic run in fifty ended in another state."}, "notes": ["The moments are spins alone, and a site's is that within a sphere whose radius is about 0.4 of its atom's shortest bond.", "The values with spin–orbit coupling rest on a further run, with no atom moved and the spins started along c. All the others leave it out.", "The polarisation is averaged over about 0.1 eV.", "r²SCAN+rVV10 can give a metal moments that are too large, or that the real one lacks, and can choose the wrong order."], "caution": "Some of these results are doubtful; see the notes after them.", "values": {"magnetic_order": "ferromagnetic", "kind_of_order_is_decided_in_this_method": true, "net_moment_μB_per_formula_unit": 1.89, "magnetisation_T": 0.14, "site_moments_μB": {"Ba": 0.06, "Sc": 0.55, "Bi": -0.05}, "spin_polarisation_at_fermi_level_percent": 59, "with_spin_orbit": {"sizes_of_spin_moments_μB": {"Sc": 0.56}, "net_spin_moment_μB_per_formula_unit": 1.88}, "without_it_on_the_same_k_points": {"sizes_of_spin_moments_μB": {"Sc": 0.55}, "net_spin_moment_μB_per_formula_unit": 1.85}, "list_of_orders": [{"order": "parallel spins", "energy_meV_per_magnetic_atom": 0}, {"order": "spins opposed in none of the Sc–Sc pairs at 3.31 Å and all at 7.42 Å", "energy_meV_per_magnetic_atom": 4.7}, {"order": "spins opposed in 1/4 of the Sc–Sc pairs at 3.31 Å and none at 7.42 Å (0.4 μB on Sc)", "energy_meV_per_magnetic_atom": 40}, {"order": "spins opposed in half of the Sc–Sc pairs at 3.31 Å and none at 7.42 Å (0.3 μB on Sc)", "energy_meV_per_magnetic_atom": 54}]}, "structure": {"cell": {"a": 4.679, "c": 14.843}, "sites": [["Ba", "2a", 0, 0, 0], ["Sc", "4d", 0, 0.5, 0.25], ["Bi", "4e", 0, 0, 0.3753]], "relaxed_in": "r²SCAN+rVV10", "starting_structure": "a calculated one from the Alexandria database"}, "ground_state": {"method": "r²SCAN+rVV10", "program": "dft", "energy_above_hull_meV_per_atom": 50}, "notes_on_the_results": {"notes": ["By their coarse meshes of k-points, the list's energies can be several meV off.", "This is the lowest state found from ten collinear starts. The list's distances and energies, per Sc, are from rougher runs with fewer k-points, on the structure relaxed from parallel spins. With the full k-points, and relaxed only where that promised a gain, the best other state lies 5.1 meV per Sc higher. The list leaves out further states, from +56 up.", "It isn't a half-metal: the minority spin has a gap of 0.66 eV, but the Fermi level lies 0.19 eV above it."]}}